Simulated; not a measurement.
{"formula": "La3MgAg", "space_group": "Cmcm", "property": "magnetic ordering temperature, exchange couplings and magnons", "method": {"name": "r²SCAN linear response, with a classical Monte Carlo", "program": "The DFT code and UppASD 6.0.2"}, "notes": ["The spins are turned slightly, with all the electrons free to relax, and the energy is mapped on E = −Σ J e·e over pairs of unit vectors, so a positive J favours parallel spins.", "The response is on a k-mesh of 168 points, with 212 empty bands and a smearing of 0.1 eV.", "The model leaves out anisotropy, which can hold a collinear order against a small gain.", "The Curie–Weiss temperature is much rougher than an ordering temperature, and can have the wrong sign where couplings compete.", "A coupling's neighbours are the number of such pairs that an atom of its first site has, on average.", "An element's sites are numbered as they come in the structure."], "caution": "Some of these results are doubtful; see the notes after them.", "structure": {"cell": {"a": 5.513, "b": 20.654, "c": 5.508}, "sites": [["La", "4c", 0, 0.0603, 0.25], ["La", "4c", 0, 0.2496, 0.25], ["La", "4c", 0, 0.4368, 0.25], ["Mg", "4c", 0, 0.8469, 0.25], ["Ag", "4c", 0, 0.6548, 0.25]], "relaxed_in": "r²SCAN", "starting_structure": "a calculated one from the Alexandria database"}, "values": {"curie_temperature_K": null, "mean_field_temperature_K": 136, "curie_weiss_temperature_K": 123, "model_keeps_the_order": false, "magnon_bandwidth_meV": null, "mean_spins_with_what_they_induce_μB": {"La1": 0.4, "La2": 0.44, "La3": 0.37}, "chief_couplings": [{"pair": "La1–La1", "distance_Å": 3.71, "neighbours": 1, "spins": "parallel", "J_meV": 7.41}, {"pair": "La1–La1", "distance_Å": 3.71, "neighbours": 1, "spins": "parallel", "J_meV": 5.33}, {"pair": "La1–La1", "distance_Å": 8.63, "neighbours": 1, "spins": "parallel", "J_meV": 1.52}, {"pair": "La1–La1", "distance_Å": 8.63, "neighbours": 1, "spins": "parallel", "J_meV": 0.98}, {"pair": "La1–La3", "distance_Å": 3.76, "neighbours": 1, "spins": "parallel", "J_meV": 7.38}, {"pair": "La1–La3", "distance_Å": 3.76, "neighbours": 1, "spins": "parallel", "J_meV": 4.8}, {"pair": "La1–La3", "distance_Å": 3.9, "neighbours": 4, "spins": "parallel", "J_meV": 1.67}, {"pair": "La1–La3", "distance_Å": 6.67, "neighbours": 2, "spins": "parallel", "J_meV": -1.04}, {"pair": "La1–La3", "distance_Å": 6.67, "neighbours": 2, "spins": "parallel", "J_meV": -0.64}, {"pair": "La3–La3", "distance_Å": 3.8, "neighbours": 1, "spins": "parallel", "J_meV": 7.24}, {"pair": "La3–La3", "distance_Å": 3.8, "neighbours": 1, "spins": "parallel", "J_meV": 4.42}, {"pair": "La2–La3", "distance_Å": 3.87, "neighbours": 1, "spins": "half opposed", "J_meV": 1.0}, {"pair": "La2–La2", "distance_Å": 3.9, "neighbours": 4, "spins": "parallel", "J_meV": 6.51}]}, "ground_state": {"method": "r²SCAN", "program": "dft", "energy_above_hull_meV_per_atom": 57, "magnetic_order": "ferrimagnetic"}, "notes_on_the_results": {"notes": ["No d or f shell in it has a moment of over 0.25 μB, so the model takes the atoms with the largest moments for its spins. Such moments needn't act as rigid spins, so its temperatures may be far off.", "In this calculation it is a metal.", "All of one atom's couplings add up to: La1 +38.9, La2 +30.6, La3 +33.1 meV. In such a sum each counts as positive where it favours this order. The model fades them out between 7 and 14 Å, and each sum is of the faded ones, though the chief couplings are given whole. Couplings that aren't listed change these sums markedly. Pairs that the crystal's symmetry relates have different couplings in this order, which no Heisenberg model on a rigid lattice would give. The couplings are therefore averaged for all but the magnons, and then add up to: La1 +37.6, La2 +28.8, La3 +32.5 meV. In the model, parallel spins lie 0.57 meV per spin above this order, with the structure held.", "Cooled in UppASD, the model ends in a spiral or canted state, 0.12 meV per spin below this order. That gain is 0.8% of the cooled state's energy. In that state the La2–La3 pairs at 9.53 Å that are opposed in this order have a mean cosine of +0.32, and the La1–La2 pairs at 9.56 Å that are opposed in this order have a mean cosine of +0.23.", "In a classical Monte Carlo (UppASD) the cooled state orders at 101 K, against 136 K in mean field. Since that state isn't the collinear order that was calculated, only the mean-field figure, which is nearly the same for both, is given as a value. Moments this small change their size as they turn, which the model leaves out, so the temperatures may be wrong by a factor of two or more. In a ferrimagnet the Curie–Weiss temperature describes only the susceptibility far above the transition, and says little about the transition itself.", "The remaining notes are on the crystal's structure and ground state.", "DFT often gives a metal weak moments that the real one lacks, so this one's may not be real."]}, "run_times": {"this_property": ["r²SCAN single point (20 atoms, 24 k-points, spin-polarised, light settings): 40 s on 4 vCPUs (Intel Xeon).", "r²SCAN single point with exchange couplings (20 atoms, 168 k-points, spin-polarised): 1.9 h on 16 vCPUs (AMD EPYC).", "UppASD, classical Heisenberg Monte Carlo temperature scan with the model's ground state and spin waves (12 spins and 1,212 couplings per cell, supercells of some thousands of spins): 2.1 min on 16 vCPUs (AMD EPYC).", "Together these used 31 vCPU-hours."]}}